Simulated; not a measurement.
{"formula": "Hf3Te2", "space_group": "I4/mmm", "property": "dilute substitutional solute", "of": {"solute": "Al"}, "method": {"name": "r²SCAN+rVV10 supercell, relaxed in a fixed cell and corrected for its strain", "program": "dft", "known_error": "In pure non-magnetic metals, plain r²SCAN missed 22 measured heats of solution by 0.13 eV on average and up to 0.5, 32 changes of volume by 0.6 Å³ and up to 3.8, with transition metals' the worst, and 18 bindings with a vacancy by 0.07 eV and up to 0.2, and all three heats at saturation were 0.3 to 0.7 eV too high; no compound was checked."}, "notes": ["One atom of Al took the place of one of Hf or Te in a supercell of 50 atoms that repeats every 10.8 Å, and the atoms were relaxed in the fixed cell. Each of three unlike sites was calculated.", "An element's sites are numbered in the order in which the structure lists them.", "The values leave out spin–orbit coupling."], "structure": {"cell": {"a": 3.683, "c": 18.253}, "sites": [["Hf", "2a", 0, 0, 0], ["Hf", "4e", 0, 0, 0.4064], ["Te", "4e", 0, 0, 0.1657]], "relaxed_in": "r²SCAN+rVV10", "starting_structure": "a calculated one from the Materials Project"}, "values": {"replaces": "Hf", "site": ["Hf", "2a", 0, 0, 0], "heat_of_solution_from_its_element_eV": 0.69, "chemical_potential_of_the_replaced_atom_for_that_heat_from_its_element_eV": -0.29, "heat_of_solution_at_saturation_eV": 1.34, "change_of_volume_Å3_per_solute_atom": -4.6}, "ground_state": {"method": "r²SCAN+rVV10", "program": "dft", "energy_above_hull_meV_per_atom": 0, "magnetic_order": "none"}, "notes_on_the_results": {"notes": ["Its heat of solution on Hf1 is 0.69 eV, counted from fcc Al (space group Fm-3m). That is for the growth of the host that favours the solute most, with a chemical potential, counted from the element at 0 K, of −0.29 eV for Hf, in equilibrium with solid Hf₅Te₈ (structure by analogy). The heat would be 0.92 eV on Hf2 and 1.25 eV on Te, in the growth that favours each. So those differences needn't be site preferences. The Al prefers the site of Hf1 to that of Te by 1.00 eV where the host is grown poorest in Hf, and the site of Hf1 to that of Te by 0.27 eV where it is poorest in Te. At saturation the heat on Hf1 is 1.34 eV, with chemical potentials, counted from the elements at 0 K, of −0.66 eV for Al and −0.29 eV for Hf, in equilibrium with solid Hf₆Al₇ from Alexandria and solid Hf₅Te₈ (structure by analogy). That heat depends on how stable solid Hf₆Al₇ and solid Hf₅Te₈ really are, for which only a predicted structure was used. The higher the heat at saturation, the less dissolves.", "With the Al on Hf1, relaxing moves the nearest atoms: 2 Te by 0.03 Å inwards; 8 Hf by 0.03 Å inwards. The Al stays on the site, and as nearest neighbours has 2 Te at 3.00 Å and 8 Hf at 3.08 Å. By the cell's stress and the host's bulk modulus, each atom of Al would shrink the crystal by 4.6 Å³, or 18% of a mean atom's volume. This state has no moments, and no run started with one on the solute.", "On Hf2 the Al would change the volume by +1.6 Å³, ends 0.63 Å off the site, and has 5 Hf at 2.84 to 2.89 Å and 4 Te at 3.25 Å. On Te it would change the volume by −0.9 Å³, and has 5 Hf at 2.72 to 2.85 Å.", "No site between the atoms was calculated. Each cell was relaxed again after the Al had been pushed 0.3 Å off its place, so that no symmetry could hold it. That gained no more than 0.02 eV. A lower form may still have been missed. Zero-point motion and the entropy of vibrations are left out."]}, "run_times": {"this_property": ["Choice of a supercell: 2 s on 16 vCPUs (AMD EPYC).", "r²SCAN+rVV10 single point (5 atoms, 1,200 k-points): 72 s on 4 vCPUs (AMD EPYC).", "r²SCAN+rVV10 single point, 2 runs (5 atoms, 1,200 k-points): 36 to 77 s each on 4 vCPUs (AMD EPYC).", "r²SCAN+rVV10 single point, 3 runs (50 atoms, 120 k-points): 3.2 to 6.6 min each on 16 vCPUs (AMD EPYC), summing to 16 min.", "r²SCAN+rVV10 relaxation in a fixed cell, 9 runs (50 atoms, 18 k-points): from 60 s (4 steps) to 2.9 min (7 steps) on 16 vCPUs (AMD EPYC), summing to 19 min.", "Together these used 9.3 vCPU-hours.", "Its runs, timed or not, include those on the perfect crystal, but not any shared ones behind its elements' energies and its competing phases."]}}